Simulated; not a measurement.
{"formula": "Co(CH4N2S)2(SCN)2", "space_group": "P-1", "property": "orbital make-up of the electronic states", "method": {"name": "r²SCAN+rVV10, with Löwdin's projections of the states", "program": "our DFT code", "known_error": "In our tests on 61 crystals, our DFT code and VASP agreed within 0.05 eV on a centre and 1 point on a share nine times in ten, but another choice of orbitals often changes a share by 10 to 60% of itself, and typically moves a centre by 0.1 eV, or by 0.3 for an early metal's d and 0.7 for a metal's p."}, "notes": ["Our DFT code projects the states on free atoms' orbitals, made orthogonal by Löwdin's method, and our own script averages over energy, so counts and shares are approximate.", "A shell's centre is the mean energy of the middle 80% of its filled states, over all its element's atoms, and its marks are the means around their 10% and 90% points. Its count includes its share of the bonds, so a formally empty shell has one too.", "Energies are from the valence-band top, and states are counted down to −12 eV. A shell may have gaps between its marks, so its centre is a mean and needn't be a level. Weight in a distant band can pull a mark far out, and the centre too.", "The shares of the highest filled and the lowest empty state are means over any states that are degenerate with them. Those within 0.3 eV can differ, since a flatter band nearby can outweigh that state.", "The rest of the states lies in shells that aren't named, such as most elements' outer s, or in no orbital, as between the atoms. Most metals' empty p shells aren't projected on, so their neighbours' counts and shares take in part of that weight.", "The remaining notes are on the crystal's structure and ground state.", "Without a U, the gap in r²SCAN+rVV10 of a compound with moments on an open d shell can be several times too narrow.", "r²SCAN+rVV10 can choose the wrong magnetic order, or give one to a crystal that really has none."], "caution": "Some of these results are doubtful; see the notes after them.", "values": {"filled_shells": {"Co 3d": {"electrons_per_atom": 7.3, "centre_eV": -2.18, "lower_mark_eV": -4.7, "upper_mark_eV": -0.2}, "C 2p": {"electrons_per_atom": 2.0, "centre_eV": -5.53, "lower_mark_eV": -9.1, "upper_mark_eV": -3.8}, "N 2p": {"electrons_per_atom": 4.0, "centre_eV": -5.84, "lower_mark_eV": -10.1, "upper_mark_eV": -1.6}, "H 1s": {"electrons_per_atom": 0.5, "centre_eV": -8.82, "lower_mark_eV": -11.3, "upper_mark_eV": -5.8}, "S 3p": {"electrons_per_atom": 4.4, "centre_eV": -2.59, "lower_mark_eV": -6.2, "upper_mark_eV": -0.6}}, "shares_within_0.3_eV_of_the_valence_band_top_percent": {"Co 3d": 52, "S 3p": 33, "N 2p": 9, "C 2p": 3, "the rest": 3}, "shares_within_0.3_eV_of_the_conduction_band_bottom_percent": {"Co 3d": 86, "S 3p": 7, "C 2p": 4, "N 2p": 1, "the rest": 2}, "shares_of_the_highest_filled_state_percent": {"Co 3d": 49, "S 3p": 39, "N 2p": 8, "C 2p": 2, "the rest": 1}, "shares_of_the_lowest_empty_state_percent": {"Co 3d": 85, "S 3p": 6, "C 2p": 4, "N 2p": 1, "the rest": 3}}, "structure": {"cell": {"a": 3.785, "b": 7.47, "c": 10.063, "alpha": 92.1, "beta": 98.39, "gamma": 105.64}, "sites": [["Co", "1a", 0, 0, 0], ["C", "2i", 0.0587, 0.1799, 0.2902], ["C", "2i", 0.4744, 0.7036, 0.1946], ["N", "2i", 0.0954, 0.099, 0.1926], ["N", "2i", 0.4174, 0.4496, 0.7901], ["N", "2i", 0.4386, 0.8031, 0.3003], ["H", "2i", 0.3649, 0.4969, 0.6981], ["H", "2i", 0.3603, 0.9213, 0.2857], ["H", "2i", 0.4026, 0.5298, 0.8717], ["H", "2i", 0.5185, 0.7724, 0.3957], ["S", "2i", 0.0092, 0.2908, 0.424], ["S", "2i", 0.383, 0.7713, 0.0328]], "relaxed_in": "r²SCAN+rVV10", "starting_structure": "a measured one from the Crystallography Open Database"}, "ground_state": {"method": "r²SCAN+rVV10", "program": "our DFT code", "energy_above_hull_meV_per_atom": 109, "magnetic_order": "antiferromagnetic"}, "notes_on_the_results": {"notes": ["What a shell has below the lowest energy that is counted, as in the 2s bands of N, O and F, is left out, so its count can be short. That limit may run through a band here, so the marks and centres of N 2p and H 1s may depend on it."]}, "run_times": {"this_property": ["Our DFT code, r²SCAN+rVV10 single point with density of states (46 atoms, 48 k-points, 384-point k-mesh for the density of states, spin-polarised): 3.3 min on 16 vCPUs (AMD EPYC)."]}}